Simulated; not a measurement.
{"formula": "Mg3Co4Si4", "space_group": "I-43m", "property": "relaxed structure and formation energy", "method": {"name": "r²SCAN", "program": "dft", "known_error": "On alloys and other crystals with few anions or none in our tests, it missed measured formation enthalpies by 0.05 eV per atom and volumes by 1.5% on average. Its competing phases and elements may have used any of our builds. Put on one zero, their energies agreed within 0.13 meV per atom in nine of ten, but about one magnetic run in fifty ended in another state."}, "notes": ["A learned potential took the relaxation's first steps, and DFT finished it. No distortion of lower symmetry was looked for, except any that an order of spins or orbitals brings, so the crystal may be unstable against one.", "The hull is built from a list of measured and predicted phases of these elements, in the same method. Most of those were relaxed by a learned potential and then loosely by DFT, which in a few left the potential's cell as it was.", "In our tests the cohesive energies of 22 transition metals missed by 0.4 eV per atom on average, and a compound carries its elements' errors in proportion.", "The states at the Fermi level are averaged over about 0.1 eV.", "The formation energy is relative to hcp Mg, ferromagnetic fcc Co (lower in r²SCAN than its usual form) and diamond Si.", "Our list of phases has no other structure of this formula, so none was compared.", "r²SCAN puts the magnetic metals Cr, Fe and Co too low in energy beside many of their compounds, so one that has been made can seem unstable, most of all where that element is among its competing phases. In our tests, the formation energies of CoSb, Co₂P, Zr₂Co, HfCo₂, FeGe, FeSi and Cr₃Si lay about 0.1 to 0.2 eV per atom above measured ones, but those of Pt's alloys with Cr or Fe (CrPt₃, FePt, FePt₃ and Fe₃Pt) lay about as far below."], "values": {"formation_energy_eV_per_atom": -0.288, "energy_above_hull_meV_per_atom": 60, "cohesive_energy_eV_per_atom": 4.17, "band_gap_eV": 0.0, "states_at_fermi_level_per_eV_per_atom": 0.41, "unenhanced_sommerfeld_coefficient_mJ_per_K2_per_mol_of_atoms": 0.97, "density_g_per_cm3": 4.36, "volume_Å3_per_atom": 14.56, "magnetic_order": "none", "dimensions_of_bonding": 3, "is_polar": false, "nearest_neighbours_Å": {"Co–Si": 2.13, "Mg–Si": 2.81}, "neighbours": {"Mg": "8 Si (4 at 2.81 and 4 at 3.28 Å), 4 Co at 2.82 Å and 4 Mg at 3.42 Å", "Co": "4 Si (1 at 2.13 and 3 at 2.26 Å), 3 Co at 2.54 Å and 3 Mg at 2.82 Å", "Si": "4 Co (1 at 2.13 and 3 at 2.26 Å) and 6 Mg (3 at 2.81 and 3 at 3.28 Å)"}, "shortest_distances_of_other_pairs_Å": {"Si–Si": 3.62}, "lowest_mixture_of_other_formulas": [{"formula": "CoSi", "space_group": "P2_13", "share_of_atoms": 0.727, "formation_energy_eV_per_atom": -0.479, "structure_is_from": "the Materials Project"}, {"formula": "Mg", "share_of_atoms": 0.273}], "energy_above_that_mixture_meV_per_atom": 60}, "structure": {"cell": {"a": 6.842}, "sites": [["Mg", "6b", 0, 0.5, 0.5], ["Co", "8c", 0.1312, 0.1312, 0.1312], ["Si", "8c", 0.3112, 0.3112, 0.3112]], "relaxed_in": "r²SCAN", "before_relaxation": {"source": "a calculated one from the Alexandria database", "space_group": "I-43m", "cell": {"a": 6.905}, "sites": [["Mg", "6b", 0, 0.5, 0.5], ["Co", "8c", 0.1315, 0.1315, 0.1315], ["Si", "8c", 0.3114, 0.3114, 0.3114]]}}, "notes_on_the_results": {"notes": ["No lower state came from starting with parallel or opposed spins. The first, coarse run had moments, which died in the relaxation."]}, "run_times": {"relaxation_and_ground_state": ["The learned potential PET-OMat, first guess at the structure, which DFT may not use (11 atoms): 12 s on 4 vCPUs (AMD EPYC).", "r²SCAN single point, 8 runs: from 7 s (11 atoms, 6×6×6 k-mesh, light settings) to 24 s (11 atoms, 6×6×6 k-mesh, spin-polarised, light settings) on 4 vCPUs, summing to 1.9 min.", "r²SCAN single point, 3 runs (22 atoms, 108 k-points, spin-polarised, light settings): 11 to 18 s each on 16 vCPUs (AMD EPYC), summing to 43 s.", "r²SCAN relaxation, 2 runs (11 atoms, 7×7×7 k-mesh, spin-polarised, 5 steps): 8 to 11 s each on 16 vCPUs (AMD EPYC).", "r²SCAN single point with band energies (11 atoms, 7×7×7 k-mesh, bands at 68 k-points): 19 s on 4 vCPUs (AMD EPYC).", "Together these used 26 vCPU-minutes."]}}